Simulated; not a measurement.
{"formula": "La2AuAl3", "space_group": "P6_3/mmc", "property": "plasma frequency and Fermi velocity", "method": {"name": "r²SCAN", "program": "The DFT code and BoltzTraP2 26.3.1", "known_error": "In our tests on 28 metals, its plasma frequencies missed the measured ones by 13% in the median and were mostly too high, most of all in the magnets Fe and FeSn, at 1.7 and 2.6 times the measured."}, "notes": ["BoltzTraP2 interpolated the bands from 16464 irreducible k-points. The sums over the Fermi surface are at 300 K, without spin–orbit coupling. The plasma frequency is Drude's, unscreened. All electrons are taken to have one mean free path λ, which isn't calculated. Correlations that make electrons heavier are left out."], "structure": {"cell": {"a": 5.851, "c": 8.865}, "sites": [["La", "4f", "1/3", "2/3", 0.0794], ["Au", "2a", 0, 0, 0], ["Al", "6h", 0.8339, 0.6678, 0.25]], "relaxed_in": "r²SCAN", "starting_structure": "a calculated one from the Alexandria database"}, "values": {"plasma_frequency_eV": 3.41, "rms_fermi_velocity_1e5_m_per_s": 5.06, "resistivity_times_mean_free_path_1e-16_ohm_m2": 22.7, "lowest_plasma_frequency_eV": 2.9, "highest_plasma_frequency_eV": 4.24, "resistivity_times_mean_free_path_along_best_axis_1e-16_ohm_m2": 15.3, "resistivity_times_mean_free_path_along_worst_axis_1e-16_ohm_m2": 29.8}, "ground_state": {"method": "r²SCAN", "program": "dft", "energy_above_hull_meV_per_atom": 38, "magnetic_order": "none"}, "notes_on_the_results": {"notes": ["The plasma frequency is 2.90 eV in the ab plane and 4.24 along c, with a root mean square of 3.41. On their own k-mesh, these sums have 0.38 states per eV and atom at the Fermi level.", "The resistivity times λ is 29.8 × 10⁻¹⁶ Ω m² in the ab plane and 15.3 along c, with a harmonic mean of 22.7."]}, "run_times": {"this_property": ["r²SCAN single point with band energies (12 atoms, 245 k-points, bands at 40 k-points): 10 s on 4 vCPUs (AMD EPYC).", "r²SCAN single point with band energies, 30 runs (12 atoms, 245 k-points): from 9 s (bands at 80 k-points) to 56 s (bands at 1,497 k-points) on 16 vCPUs (AMD EPYC), summing to 17 min.", "BoltzTraP2, band interpolation and Boltzmann transport, 6 runs (12 atoms, 7 bands): from 3 s (40 irreducible k-points) to 74 s (2,760 irreducible k-points) on 4 vCPUs (AMD EPYC), summing to 1.7 min.", "BoltzTraP2, band interpolation and Boltzmann transport, 2 runs (12 atoms, 7 bands): 7.2 min (7,986 irreducible k-points) and 34 min (16,464 irreducible k-points) on 32 vCPUs.", "Together these used 26 vCPU-hours."]}}